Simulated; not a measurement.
{"formula": "Li6SeO6", "space_group": "R-3", "property": "refractive index and optical absorption", "method": {"name": "r²SCAN by independent particles, moved to HSE06's gap, without excitons, local fields, phonons or spin–orbit coupling", "program": "dft", "known_error": "In our tests on 54 crystals with direct gaps over 1.2 eV, it missed the refractive index measured below the gap by 3% on average, while Abbe numbers were about a quarter too high, and absorption near the edge was often only half the measured."}, "notes": ["Coordinates of k are in the reciprocal axes of the conventional cell.", "The remaining notes are on the crystal's structure and ground state.", "The gap in r²SCAN is typically 20 to 30% too narrow, by our tests."], "values": {"refractive_index_at_long_wavelengths": 1.73, "electronic_permittivity": 3.01, "refractive_index_at_589_nm": 1.76, "refractive_index_at_589_nm_by_polarisation": {"across c": 1.75, "along c": 1.78}, "birefringence_at_long_wavelengths": 0.03, "birefringence_at_589_nm": 0.034, "abbe_number": 42, "onset_of_direct_absorption_at_1_per_μm_eV": 4.9, "onset_above_band_gap_eV": 0.51, "onset_of_direct_absorption_at_10_per_μm_eV": 5.26, "direct_absorption_at_589_nm_per_μm": 0, "efficiency_of_an_ideal_solar_cell_0.5_μm_thick_by_direct_absorption_percent": 0.0}, "structure": {"cell": {"a": 7.72, "c": 6.659}, "sites": [["Li", "18f", 0.0475, 0.2636, 0.6801], ["Se", "3a", 0, 0, 0], ["O", "18f", 0.0526, 0.2119, 0.1592]], "relaxed_in": "r²SCAN", "starting_structure": "a calculated one, made by putting other elements into a structure from the Materials Project or the Crystallography Open Database and relaxing it with the learned potential PET-OMat"}, "ground_state": {"method": "r²SCAN", "program": "dft", "energy_above_hull_meV_per_atom": 4, "magnetic_order": "none"}, "notes_on_the_results": {"notes": ["Every transition is moved up by 1.24 eV, which makes the least direct gap 4.89 eV, as in HSE06. The band gap in HSE06 is 4.39 eV, and without phonons nothing is absorbed between the two.", "The transition across r²SCAN's least direct gap, at a point near k = (0.06, 0.02, 0), is weak: its Kane energy 2|p|²/m is 0.15 eV, as a mean over polarisations (0.22 across c and 0.00 along c). The first transition at that point whose mean Kane energy is 1 eV or more lies 0.15 eV higher.", "Up to 12 eV, the mean ε₂, smoothed by 0.1 eV, has 5 peaks, of which the lowest in energy and the most prominent are 1.3 at 6.0 eV, 1.3 at 8.5 eV, 2.1 at 9.7 eV and 6.5 at 11.0 eV.", "The onsets share the error of HSE06's gap. In our tests on crystals other than halides to which it gave 4 to 6 eV, HSE06 missed 14 measured band gaps by 0.4 eV on average, nearly always too narrow, and 28 edges of absorption by as much, either way."]}, "run_times": {"this_property": ["HSE06 single point with band energies (13 atoms, 54 k-points, bands at 4 k-points): 10 s on 16 vCPUs (Intel Xeon).", "r²SCAN single point with independent-particle optics (13 atoms, 160 k-points, 66 bands, k·p interpolation between the k-points): 17 s on 4 vCPUs (Intel Xeon).", "r²SCAN single point with independent-particle optics (13 atoms, 160 k-points, 1 k-point for the optics, 20 empty bands): 7 s on 4 vCPUs (Intel Xeon).", "Together these used 4.3 vCPU-minutes."]}}